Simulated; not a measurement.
{"formula": "CoNb3Te8", "space_group": "P-6m2", "property": "band gap", "method": {"name": "HSE06, without phonons or spin–orbit coupling", "program": "dft", "known_error": "In our tests HSE06 left no gap in two magnets that are measured to have one of about 1 eV or more."}, "notes": ["The calculation keeps the crystal's symmetry, so it could miss a gap that needs orbitals or charges to order, or atoms to pair.", "Spin–orbit coupling, which is left out, can open a gap in a partly filled 4d or 5d shell.", "An atomic sphere holds only a third to three quarters of a 4d or 5d ion's spin.", "The remaining notes are on the crystal's structure and ground state.", "r²SCAN+rVV10 can give a metal moments that are too large, or that the real one lacks, and can choose the wrong order."], "caution": "Some of these results are doubtful; see the notes after them.", "structure": {"cell": {"a": 3.694, "c": 26.794}, "sites": [["Co", "1a", 0, 0, 0], ["Nb", "1d", "1/3", "2/3", 0.5], ["Nb", "2g", 0, 0, 0.2394], ["Te", "2g", 0, 0, 0.4319], ["Te", "2h", "1/3", "2/3", 0.0535], ["Te", "2i", "2/3", "1/3", 0.1716], ["Te", "2i", "2/3", "1/3", 0.3074]], "relaxed_in": "r²SCAN+rVV10", "starting_structure": "a calculated one, made by putting other elements into a structure from the Materials Project or the Crystallography Open Database and relaxing it with the learned potential PET-OMat"}, "values": {"band_gap_eV": 0.0, "sizes_of_the_largest_moments_within_atomic_spheres_μB": {"Co": 0.76, "Nb": 0.7, "Te": 0.14}}, "ground_state": {"method": "r²SCAN+rVV10", "program": "dft", "energy_above_hull_meV_per_atom": 48, "band_gap_eV": 0.0, "band_gap_with_spin_orbit_eV": 0.0, "magnetic_order": "ferrimagnetic", "kind_of_order_is_decided_in_this_method": false}, "notes_on_the_results": {"notes": ["Neither spin has a gap at the Fermi level in HSE06.", "HSE06's run for the gap ends with other moments than the ground state's: the moment on one Co goes from 0.00 to 0.76 μB.", "The remaining notes are on the crystal's structure and ground state.", "The magnetic order is undecided, since the lowest states are too close to rank with confidence.", "In its magnetic order, a distortion shifts atoms by up to 0.01 Å, which is averaged out in the structure that is given."]}, "run_times": {"this_property": ["HSE06 single point with band energies (12 atoms, 64 k-points, bands at 7 k-points, spin-polarised): 4.3 min on 16 vCPUs (AMD EPYC).", "HSE06 single point with band energies (12 atoms, 64 k-points, bands at 7 k-points, spin-polarised): 2.5 min on 32 vCPUs (AMD EPYC).", "PBEsol+U single point, 6 runs (12 atoms, 16 k-points, spin-polarised): 13 to 23 s each on 4 vCPUs (AMD EPYC), summing to 1.7 min.", "PBEsol+U search for the lowest filling of the orbitals (12 atoms, 16 k-points, spin-polarised, light settings): 3.1 min on 4 vCPUs (AMD EPYC).", "Together these used 2.8 vCPU-hours."]}}